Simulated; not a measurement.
{"formula": "Co3O4", "space_group": "Fd-3m", "property": "the electronic and static permittivities, Born charges and optical vibrations at Γ", "method": {"name": "the dielectric response, starting from the crystal as relaxed in r²SCAN+D3", "program": "our DFT code", "run_in": "PBEsol+U", "as_run": ["Perturbation theory here doesn't take r²SCAN+D3 with spin, so the crystal was relaxed again in PBEsol+U, with a U of 3.32 eV on Co. Its cell is then 0.7% larger, and its gap on the k-mesh is 1.94 eV."], "in_general": "Perturbation theory gives the electronic permittivity and Born charges, without dispersion corrections. Where it can't take the ground state's functional, the crystal is relaxed in another. Harmonic vibrations give the ions' part. Against measurements, r²SCAN's electronic permittivity was typically 5% off (HSE06's 2%), at worst 31% high or 66% low, and the top frequency 3%. Across 120 crystals, r²SCAN's static permittivity was typically 4% off below 20, and 21% above. Our DFT code gives the electrons' response and force constants. A repeat uses VASP. Our own scripts take slopes where VASP gives only forces or Berry phases, impose symmetry and sum rules, find the modes, and apply Gonze and Lee's formulas.", "caveats": ["In our tests on other crystals, without a U, PBEsol's electronic permittivity was typically 10% above measurement, and more at narrow gaps."]}, "notes": ["Our DFT code calculated the response to a field and the vibrations at Γ by perturbation theory in PBEsol+U, for the relaxed crystal, in its magnetic order and averaged over that order's domains."], "caution": "Some of these results are doubtful; see the notes after them.", "values": {"electronic_permittivity": 8.13, "static_permittivity": 11.1, "refractive_index": 2.852, "birefringence": 0, "lowest_optical_vibration_at_Γ_in_cm⁻¹": 197, "highest_vibration_at_Γ_without_the_longitudinal_shift_in_cm⁻¹": 697, "highest_vibration_at_Γ_with_the_longitudinal_shift_in_cm⁻¹": 699}, "structure": {"origin_choice": 2, "cell": {"a": 8.024}, "sites": [["Co", "8a", 0.125, 0.125, 0.125], ["Co", "16d", 0.5, 0.5, 0.5], ["O", "32e", 0.2632, 0.2632, 0.2632]], "relaxed_in": "r²SCAN+D3", "starting_structure": "a measured one from the Crystallography Open Database"}, "notes_on_the_results": {"notes": ["Perturbation theory here doesn't take r²SCAN+D3 with spin, so the crystal was relaxed again in PBEsol+U, with a U of 3.32 eV on Co. Its cell is then 0.7% larger, and its gap on the k-mesh is 1.94 eV. In our tests on other crystals, without a U, PBEsol's electronic permittivity was typically 10% above measurement, and more at narrow gaps.", "Electronic permittivity ε∞, with the ions held: 8.13. Well below the gap and above the vibrations, the mean gives a refractive index of 2.852.", "Born charges in e, as means over directions: Co1 +2.37, Co2 +2.33 (principal values +1.73, +1.73 and +3.53), O −1.76.", "Static permittivity, with the ions free and the cell held: 11.1. Of the 2.99 that the ions add to the mean, 1.65 comes from the vibration at 580 cm⁻¹ (kinetic energy 69% O and 31% Co), 0.72 from that at 222 cm⁻¹ (88% Co and 12% O) and 0.45 from that at 665 cm⁻¹ (85% O and 15% Co). The polar vibrations' mean frequency, weighted by what each adds and taken over inverse squares, is 372 cm⁻¹.", "Optical vibrations at Γ, without the longitudinal shift, in cm⁻¹: 197 (×3), 222* (×3), 240 (×3), 368 (×2), 394* (×3), 470 (×3), 478, 502 (×2), 529 (×2), 534 (×3), 539 (×3), 580* (×3), 624 (×3), 665* (×3), 681, 697. Those marked * are infrared-active. The lowest one's kinetic energy is 93% Co, and the highest one's 100% O. With the field that a long polar wave brings, the highest frequency in any direction is 699 cm⁻¹, and that vibration's kinetic energy is 78% O and 22% Co."], "on_the_method": {"caveats": ["D3's coefficients change steeply with this crystal's size, which may have given it a false cell, energy, modulus or magnetic order."]}}, "run_times": {"this_calculation": ["Our DFT code, PBEsol+U single point, 2 runs (28 atoms, 32 k-points, spin-polarised): 37 to 39 s each on 4 vCPUs (Intel Xeon).", "Our DFT code, PBEsol+U single point (28 atoms, 196 k-points, spin-polarised): 39 s on 16 vCPUs (Intel Xeon).", "Our DFT code, PBEsol+U search for the lowest filling of the orbitals (28 atoms, 16 k-points, spin-polarised, light settings): 89 s on 4 vCPUs (Intel Xeon).", "Our DFT code, PBEsol+U relaxation (28 atoms, 32 k-points, spin-polarised, 5 steps): 24 s on 16 vCPUs (AMD EPYC).", "Our DFT code, PBEsol+U single point with band energies, 3 runs (28 atoms, 196 k-points, spin-polarised): from 20 s (bands at 35 k-points) to 33 s (bands at 19 k-points) on 16 vCPUs, summing to 84 s.", "Our DFT code, PBEsol+U DFPT Γ-point phonons, permittivity and Born charges with their ground state (28 atoms, 64 k-points, 128-point k-mesh for the field's response in a reduced basis, spin-polarised): 1.7 h on 16 vCPUs (Intel Xeon).", "Together these used 27 vCPU-hours."]}}